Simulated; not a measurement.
{"formula": "Fe4Al13", "space_group": "C2/m", "property": "relaxed structure and ground state", "method": {"name": "BLYP", "program": "dft", "in_general": "The crystal is relaxed with density functional theory in a plane-wave PAW code, using BLYP, a GGA functional, with spin. DFT starts from a learned potential's guess (PET-MAD or PET-OMat) where that lies near the starting structure, and from the starting structure too where the guess goes far. A few collinear magnetic orders are tried wherever a moment survives, and the relaxation keeps the starting symmetry unless such an order lowers it. All this is at 0 K, for perfectly ordered crystals, without zero-point energy, spin–orbit coupling, a Hubbard U or long-range dispersion forces."}, "structure": {"cell": {"a": 15.522, "b": 8.141, "c": 12.576, "beta": 107.77}, "sites": [["Fe", "4i", 0.0984, 0, 0.5129], ["Fe", "4i", 0.0986, 0, 0.8776], ["Fe", "4i", 0.408, 0, 0.5101], ["Fe", "4i", 0.4134, 0, 0.1175], ["Fe", "8j", 0.1786, 0.2878, 0.222], ["Al", "2a", 0, 0, 0], ["Al", "4h", 0, 0.2498, 0.5], ["Al", "4i", 0.0231, 0, 0.6703], ["Al", "4i", 0.1761, 0, 0.2187], ["Al", "4i", 0.1989, 0, 0.7288], ["Al", "4i", 0.2572, 0, 0.5288], ["Al", "4i", 0.261, 0, 0.9735], ["Al", "4i", 0.4103, 0, 0.7098], ["Al", "4i", 0.4256, 0, 0.9193], ["Al", "4i", 0.4347, 0, 0.3265], ["Al", "8j", 0.0069, 0.2342, 0.1699], ["Al", "8j", 0.1312, 0.2131, 0.3896], ["Al", "8j", 0.1366, 0.2214, 0.022], ["Al", "8j", 0.1787, 0.2781, 0.8347], ["Al", "8j", 0.1855, 0.2791, 0.611]], "relaxed_in": "BLYP", "starting_structure": "a calculated one from the Materials Project", "before_relaxation": {"space_group": "C2/m", "cell": {"a": 15.302, "b": 7.987, "c": 12.301, "beta": 107.75}, "sites": [["Fe", "4i", 0.0967, 0, 0.5145], ["Fe", "4i", 0.0979, 0, 0.8763], ["Fe", "4i", 0.4092, 0, 0.5121], ["Fe", "4i", 0.4154, 0, 0.118], ["Fe", "8j", 0.1806, 0.2944, 0.2231], ["Al", "2a", 0, 0, 0], ["Al", "4h", 0, 0.251, 0.5], ["Al", "4i", 0.0206, 0, 0.6709], ["Al", "4i", 0.1748, 0, 0.2184], ["Al", "4i", 0.1942, 0, 0.7283], ["Al", "4i", 0.2599, 0, 0.544], ["Al", "4i", 0.263, 0, 0.9627], ["Al", "4i", 0.4147, 0, 0.7135], ["Al", "4i", 0.426, 0, 0.9202], ["Al", "4i", 0.434, 0, 0.3266], ["Al", "8j", 0.0072, 0.2342, 0.1689], ["Al", "8j", 0.1318, 0.2133, 0.3906], ["Al", "8j", 0.1376, 0.2186, 0.0223], ["Al", "8j", 0.1778, 0.2797, 0.8352], ["Al", "8j", 0.1853, 0.2827, 0.6111]]}}, "values": {"volume_Å3_per_atom": 14.84, "density_g_per_cm3": 3.78, "formation_energy_eV_per_atom": -0.363, "band_gap_eV": 0.0, "magnetic_order": "none"}, "notes_on_the_results": {"notes": ["Relaxed Fe₄Al₁₃: space group C2/m, 51 atoms in the primitive cell, 14.84 Å³ per atom, 3.78 g/cm³", "Neighbours: Fe1, Fe2 and Fe3 have 10 Al at 2.41 to 2.81 Å. Fe4 has 11 Al at 2.49 to 2.93 Å. Fe5 has 9 Al at 2.34 to 2.65 Å. Al1 has 2 Fe at 2.48 Å (180° apart) and 8 Al (4 at 2.73 and 4 at 2.84 Å). Al2 has 4 Fe (2 at 2.51 and 2 at 2.52 Å) and 8 Al at 2.80 to 2.93 Å. Al3 has 3 Fe (1 at 2.49, 1 at 2.51 and 1 at 2.59 Å) and 7 Al at 2.60 to 2.91 Å. Al4 has 2 Fe at 2.34 Å (178° apart) and 11 Al at 2.97 to 3.23 Å. Al5 and Al9 have 4 Fe at 2.50 to 2.78 Å and 7 Al at 2.57 to 2.93 Å. Al6 and Al7 have 2 Fe at 2.41 to 2.50 Å and 10 Al at 2.74 to 2.93 Å. Al8 has 4 Fe (1 at 2.50, 2 at 2.52 and 1 at 2.93 Å) and 7 Al at 2.57 to 2.74 Å. Al10 has 3 Fe (1 at 2.47, 1 at 2.55 and 1 at 2.67 Å) and 7 Al at 2.58 to 2.93 Å. Al11 has 3 Fe (1 at 2.46 and 2 at 2.58 Å) and 9 Al at 2.73 to 3.15 Å. Al12, Al14 and Al15 have 3 Fe at 2.48 to 2.81 Å and 9 Al at 2.63 to 3.12 Å. Al13 has 3 Fe (1 at 2.46, 1 at 2.50 and 1 at 2.83 Å) and 9 Al at 2.66 to 3.13 Å. The shortest Fe–Fe distance is 2.95 Å.", "Formation energy: −0.363 eV per atom, from ferromagnetic bcc Fe (space group Im-3m) and fcc Al (space group Fm-3m).", "Magnetism: no moments. No lower state came from starting with parallel or opposed spins.", "Band gap (BLYP): none, so it is a metal. The density of states at the Fermi level, averaged over about 0.1 eV, is 0.36 per eV per atom."]}, "run_times": {"this_calculation": ["The learned potential PET-OMat, first guess at the structure, which DFT may not use (51 atoms): 12 s on 4 vCPUs (AMD EPYC).", "BLYP single point, 26 runs: from 12 s (51 atoms, 60 k-points, light settings) to 2.6 min (51 atoms, 64 k-points, spin-polarised, light settings) on 16 vCPUs, summing to 22 min.", "BLYP relaxation, 3 runs (51 atoms): from 38 s (72 k-points, 6 steps) to 65 s (64 k-points, spin-polarised, 7 steps) on 16 vCPUs (AMD EPYC), summing to 2.7 min.", "BLYP single point, 5 runs (51 atoms, 48 k-points, spin-polarised, light settings): 3.6 to 12 min each on 16 vCPUs, summing to 31 min.", "BLYP single point with band energies (51 atoms, 72 k-points, bands at 116 k-points): 60 s on 16 vCPUs (AMD EPYC).", "Together these used 15 vCPU-hours."]}}